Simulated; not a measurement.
{"formula": "Cu2MoO4", "space_group": "Fddd", "property": "electronic permittivity and Born charges", "method": {"name": "HSE06 perturbation theory, with the ions held, on the structure from r²SCAN", "program": "dft", "known_error": "In our tests of HSE06 on 19 crystals without moments, the electronic permittivity was typically 2% from the measured one, and at worst 35% too low."}, "notes": ["The indices and the reflectance, at normal incidence, hold well below the gap and above the vibrations, and the polarisability is by Clausius and Mossotti's relation. A single permittivity is a mean over directions, and the single index and the reflectance follow from the mean electronic permittivity. The principal indices are listed lowest first, and the birefringence is their spread.", "Tensors have x along a and y in the plane of a and b, and a Born tensor is that of the atom at its site's listed position, with a row for each direction of the field.", "The structure's stability wasn't tested in HSE06.", "The remaining notes are on the crystal's structure and ground state.", "r²SCAN binds monovalent Cu in oxides too weakly against divalent Cu and the metal, by about 0.1 eV for each Cu atom in our test against measurement. So it makes Cu₂O unstable against CuO and Cu, though the real one is stable.", "r²SCAN puts Cu's and Ag's filled d levels too high, so such a compound's gap is typically 0.8 to 1.5 eV too narrow, and can close."], "caution": "The crystal's structure or ground state is in some doubt; see the notes after the results.", "values": {"electronic_permittivity": 4.55, "refractive_index": 2.13, "principal_refractive_indices": [2.121, 2.135, 2.142], "birefringence": 0.021, "reflectance_below_the_gap": 0.131, "electronic_polarisability_Å3_per_formula_unit": 13.3, "electronic_permittivity_tensor": [[4.5, 0, 0], [0, 4.59, 0], [0, 0, 4.56]], "born_charges_e": [{"site": "Cu", "mean": 0.94, "tensor": [[0.87, -0.08, 0], [-0.08, 0.85, 0], [0, 0, 1.08]]}, {"site": "Mo", "mean": 4.38, "tensor": [[4.29, 0, 0], [0, 4.37, 0], [0, 0, 4.5]]}, {"site": "O", "mean": -1.56, "tensor": [[-1.51, 0.84, -0.87], [0.84, -1.52, 0.89], [-0.99, 1.01, -1.67]]}]}, "structure": {"origin_choice": 2, "cell": {"a": 8.917, "b": 9.26, "c": 9.949}, "sites": [["Cu", "16g", 0.125, 0.125, 0.4927], ["Mo", "8a", 0.125, 0.125, 0.125], ["O", "32h", -0.0133, 0.267, 0.4833]], "relaxed_in": "r²SCAN", "starting_structure": "a calculated one from the Open Quantum Materials Database"}, "ground_state": {"method": "r²SCAN", "program": "dft", "energy_above_hull_meV_per_atom": 52, "magnetic_order": "none"}, "notes_on_the_results": {"notes": ["The remaining notes are on the crystal's structure and ground state.", "The crystal's relaxation moved far from the starting structure."]}, "run_times": {"this_property": ["HSE06 single point (14 atoms, 3×3×3 k-mesh): 12 s on 16 vCPUs (AMD EPYC).", "HSE06 DFPT permittivity and Born charges with their ground state (14 atoms, 3×3×3 k-mesh, 4×4×4 k-mesh for the field's response in a reduced basis, 2×2×2 k-mesh for the exact exchange in that response): 21 min on 16 vCPUs (AMD EPYC).", "Together these used 5.6 vCPU-hours."]}}